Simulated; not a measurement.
{"formula": "Nb2PdSe2S4", "space_group": "C2/m", "property": "phonon spectrum", "method": {"name": "harmonic phonons by finite displacements in r²SCAN+rVV10", "program": "The DFT code for the forces and phonopy 4.13 for the interpolation, with our own scripts for the force constants and sums", "known_error": "In our tests on crystals that r²SCAN makes metals without moments, the entropy at 298 K was typically 2% from the measured one and at worst 13% too low (13 crystals), the highest optical frequency at Γ, without any longitudinal shift, typically 4% and at worst 14% (14), and the zone's boundary wasn't tested."}, "notes": ["The force constants are from frozen waves at 6 distinct wavevectors, on a superlattice that is at least 6 Å across. The softest waves were calculated again with more k-points.", "The electrons are smeared by 0.15 eV, which weakens any anomaly that comes from the Fermi surface.", "The sums over the modes are given whether or not the crystal survives to each temperature, and leave out anharmonicity, thermal expansion and the electrons' part.", "The k-points can move a metal's low modes far: in our tests a denser mesh raised one by half in one metal, and made a large imaginary one real in another.", "An instability that the Fermi surface causes between the calculated wavevectors could be missed, as could a weak one to a uniform strain.", "The Debye temperature is that of a Debye spectrum with the same mean frequency, and can lie far from the usual one, which rests on the sound waves.", "Wavevectors q are in the reciprocal axes of the conventional cell."], "caution": "Some of these results are doubtful; see the notes after them.", "values": {"has_imaginary_modes": false, "highest_frequency_cm-1": 384, "optical_frequencies_at_gamma_cm-1": [78, 84, 87, 99, 108, 108, 151, 171, 177, 195, 215, 238, 246, 264, 272, 280, 281, 289, 322, 324, 355, 367, 376, 379], "frequencies_at_zone_boundary_cm-1": {"q = (0, 0, 1/2)": [28, 34, 45, 57, 93, 95, 99, 106, 116, 129, 168, 182, 195, 208, 228, 254, 270, 277, 279, 283, 284, 314, 330, 356, 367, 378, 378], "q = (1, 0, 1/2)": [29, 30, 50, 77, 84, 86, 93, 107, 110, 152, 163, 177, 197, 217, 237, 246, 258, 270, 280, 283, 290, 320, 324, 350, 368, 374, 382], "q = (1, 0, 0)": [29, 48, 48, 62, 93, 96, 101, 102, 119, 124, 173, 183, 194, 207, 226, 255, 269, 276, 277, 283, 285, 314, 328, 355, 366, 373, 384], "q = (1/2, 1/2, 1/2)": [63, 83, 88, 129, 134, 155, 164, 172, 188, 198, 204, 205, 220, 226, 244, 260, 266, 290, 293, 320, 321, 329, 330, 331, 337, 356, 358], "q = (1/2, 1/2, 0)": [64, 82, 88, 132, 132, 154, 165, 173, 188, 199, 202, 207, 219, 223, 246, 260, 269, 288, 292, 319, 321, 328, 329, 331, 336, 357, 358]}, "dispersion_cm-1": {"(ζ, 0, 0)": {"ζ = 0": [0, 0, 0, 78, 84, 87, 99, 108, 108, 151, 171, 177, 195, 215, 238, 246, 264, 272, 280, 281, 289, 322, 324, 355, 367, 376, 379], "ζ = 1/2*": [21, 30, 53, 64, 68, 94, 104, 111, 115, 136, 172, 180, 194, 210, 232, 251, 266, 274, 279, 281, 287, 316, 327, 355, 367, 374, 382], "ζ = 1": [29, 48, 48, 62, 93, 96, 101, 102, 119, 124, 173, 183, 194, 207, 226, 255, 269, 276, 277, 283, 285, 314, 328, 355, 366, 373, 384]}, "(0, ζ, 0)": {"ζ = 0": [0, 0, 0, 78, 84, 87, 99, 108, 108, 151, 171, 177, 195, 215, 238, 246, 264, 272, 280, 281, 289, 322, 324, 355, 367, 376, 379], "ζ = 1/2*": [63, 83, 88, 132, 132, 155, 163, 175, 187, 199, 201, 208, 216, 227, 244, 263, 267, 289, 292, 319, 320, 328, 328, 332, 336, 356, 359], "ζ = 1": [29, 48, 48, 62, 93, 96, 101, 102, 119, 124, 173, 183, 194, 207, 226, 255, 269, 276, 277, 283, 285, 314, 328, 355, 366, 373, 384]}, "(0, 0, ζ)": {"ζ = 0": [0, 0, 0, 78, 84, 87, 99, 108, 108, 151, 171, 177, 195, 215, 238, 246, 264, 272, 280, 281, 289, 322, 324, 355, 367, 376, 379], "ζ = 1/4*": [17, 18, 49, 66, 66, 94, 106, 112, 113, 137, 170, 180, 195, 211, 233, 250, 267, 274, 281, 281, 287, 316, 328, 355, 367, 377, 378], "ζ = 1/2": [28, 34, 45, 57, 93, 95, 99, 106, 116, 129, 168, 182, 195, 208, 228, 254, 270, 277, 279, 283, 284, 314, 330, 356, 367, 378, 378]}}, "density_of_states": {"bin_width_cm-1": 20, "percent_of_modes": [0, 1, 3, 6, 5, 5, 5, 5, 7, 7, 5, 4, 6, 7, 6, 8, 8, 7, 5, 0]}, "mean_frequency_cm-1": 220, "mean_frequency_by_element_cm-1": {"Pd": 146, "Nb": 204, "Se": 162, "S": 276}, "debye_temperature_of_the_mean_frequency_K": 422, "widest_gap_cm-1": 0, "zero_point_energy_meV_per_atom": 40.9, "vibrational_free_energy_meV_per_atom": {"50 K": 40, "100 K": 38, "200 K": 23, "298 K": -2, "600 K": -118, "1000 K": -332}, "vibrational_entropy_J_per_K_mol_atoms": {"50 K": 2.7, "100 K": 8.4, "200 K": 19.7, "298 K": 28.2, "600 K": 44.7, "1000 K": 57.2}, "isochoric_heat_capacity_J_per_K_mol_atoms": {"50 K": 5.0, "100 K": 12.2, "200 K": 19.9, "298 K": 22.4, "600 K": 24.3, "1000 K": 24.7}, "isochoric_specific_heat_at_298_K_J_per_g_K": 0.349, "mean_on_site_force_constant_N_per_m": {"Pd": 188, "Nb": 277, "Se": 143, "S": 156}, "rms_displacement_along_one_axis_at_298_K_Å": null, "rms_displacement_along_one_axis_at_0_K_Å": null, "rms_displacement_by_axis_at_298_K_Å": null}, "structure": {"cell": {"a": 12.221, "b": 3.307, "c": 9.982, "beta": 115}, "sites": [["Pd", "2a", 0, 0, 0], ["Nb", "4i", 0.3183, 0, 0.707], ["Se", "4i", 0.0026, 0, 0.2473], ["S", "4i", 0.2097, 0, 0.1251], ["S", "4i", 0.3334, 0, 0.4544]], "relaxed_in": "r²SCAN+rVV10", "starting_structure": "a calculated one from the Open Quantum Materials Database"}, "ground_state": {"method": "r²SCAN+rVV10", "program": "dft", "energy_above_hull_meV_per_atom": 0, "magnetic_order": "none"}, "notes_on_the_results": {"notes": ["No mode is imaginary at the wavevectors that were calculated. Between them the interpolation dips to 4i cm⁻¹ in a few modes, which is probably its own error.", "The zone's boundary is listed only where a wave doubles the cell. The softest mode there has 40% of its kinetic energy on Nb, 35% on Se and 25% on S, and moves the atoms mostly along b.", "The spectrum has no gap wider than 6 cm⁻¹.", "The displacements are unsettled and may be far off, and the sums at 50 to 200 K are less sure than the rest, since they rest on the longest waves, which the interpolation makes too soft.", "The dispersion's lines are in the reciprocal axes of the conventional cell, and run from Γ up to the wave that doubles the primitive cell. A point with * is interpolated, which is least sure for the lowest branches, and can make a real mode imaginary. On a superlattice under 10 Å across, a low mode with * can be off by half or more, as one was in our test of HfVGe. Here the interpolation may well make the lowest modes too soft."]}, "run_times": {"this_property": ["r²SCAN+rVV10 single point, 112 runs: from 13 s (9 atoms, 336 k-points) to 3.0 min (18 atoms, 432 k-points) on 16 vCPUs, summing to 2.1 h.", "phonopy, phonon spectrum and thermal properties from given force constants (9 atoms): 2 s on 4 vCPUs (AMD EPYC).", "phonopy, phonon density of states from given force constants (9 atoms): 2 s on 4 vCPUs (AMD EPYC).", "phonopy, phonon dispersion from given force constants (9 atoms): 1 s on 4 vCPUs (AMD EPYC).", "Together these used 33 vCPU-hours."]}}